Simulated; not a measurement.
{"property": "migration barrier of a dopant or an impurity", "host": "MgO", "host_structure": "rock-salt", "guest": "Co", "defect": "interstitial Co", "charge": 0, "unpaired_electrons": 1, "choice_of_charge": "A rough first look in r²SCAN tried the charges +3, +2, +1 and 0. This one was taken as the lowest of those over part of the gap. It needn't be the stable one at a given Fermi level.", "definition": "The highest point of the lowest path that was found on which the guest can travel without end in at least one direction, counted from the defect's lowest form (a form is a relaxed local minimum), at a fixed charge and spin. As for diffusion in equilibrium, the path needn't pass through that form, though a guest that starts there has to get out of it first. The guest may take a host atom's site while that atom stays beside it (within 3.3 Å for the lowest form, unless the path has a lower one, and about 4.7 Å on the way, or 0.3 Å more in the larger cell). It leaves out the energy to form the defect, and any trapping at others.", "method": "Plane-wave PAW DFT in our DFT code, on the host's r²SCAN lattice, with the supercell fixed and all atoms free. Forms were relaxed from many starts and joined by climbing-image elastic bands, in r²SCAN at 420 eV, in 128 sites with one mean-value k-point. The search then went on from its low forms and hops in 250 sites with the Γ point. In all it took 67 relaxations and 31 bands in r²SCAN. r²SCAN's barrier is from single points on the deciding structures, at 520 eV with one mean-value k-point. HSE06's adds to each of those the change from r²SCAN to HSE06 in the 128-site cell, where both relaxed the forms and the bands. HSE06 had no search of its own. The number of unpaired electrons was held, and a path on which it changes could be lower. There is no zero-point, thermal, spin–orbit or added dispersion term.", "known_errors": "Against measured barriers of interstitials, r²SCAN missed 13 in covalent semiconductors, mostly silicon, by 0.11 eV on average (at worst 0.75 too low); 5 of H, Li and He in TiO₂, SnO₂ and In₂O₃ by 0.42 eV on average (at worst 1.15 too low); and 10 loosely measured ones, most in nitrides, by 0.43 eV on average (at worst 1.15 too low). HSE06 did about as well. None was of a halogen or in HfO₂, ZrO₂ or Al₂O₃, and a measured barrier can include trapping or be along a harder direction. The search can miss a lower form or path. A second one, with other random starts and twice the effort, moved 3 of 97 barriers by over 0.1 eV. VASP, on the same structures, came within 0.02 eV of 18 r²SCAN barriers of closed-shell defects in hosts with a gap, on average, and 0.11 at worst.", "migration_barrier_eV": {"r2SCAN": 0.1, "HSE06": 0.14}, "r2SCAN_barrier_is_for_travel": "in all three dimensions", "directions": {"about": "These are r²SCAN's as relaxed, and those by extent count from form A. Directions and planes are in the conventional cell, and stand for their equivalents, which together may span more dimensions than one path does. All but the lowest had a lighter search, and so are upper bounds.", "r2SCAN_barriers_by_extent_of_travel_eV": {"in all three dimensions": 0.1}}, "path": {"about": "Structures and energies here are r²SCAN's as relaxed, before the final single points, and energies count from form A. A letter stands for all of a form's copies by symmetry, and a hop may be taken either way. Up to five of the lowest forms are listed, with those on the path. Other atoms than those named may lie well off their sites.", "forms": {"A": {"r2SCAN_energy_eV": 0.0, "is": "Co between the sites. Nearest to the guest are 2 O at 1.79 Å and 2 Mg at 2.05 Å."}, "B": {"r2SCAN_energy_eV": 0.06, "is": "Co between the sites. Nearest to the guest are 2 O at 1.78 to 1.92 Å and 2 Mg at 2.05 to 2.14 Å."}}, "hops": [{"hop": 1, "between": ["B", "A"], "largest_moves": "Co by 1.1 Å", "r2SCAN_energies_along_it_eV": [0.06, 0.1, 0.07, 0.04, 0.0], "is_the_highest": true, "its_moments_or_occupations_change_on_the_way": true}], "a_sequence_of_hops_that_repeats": [1, 1], "at_the_highest_saddle": "Nearest to the guest are 1 O at 1.78 Å, 2 O at 2.04 to 2.05 Å and 3 Mg at 2.05 to 2.22 Å."}, "r2SCAN_as_relaxed_by_sites_in_the_supercell_eV": {"128": 0.08, "250": 0.1, "128, for the larger cell's form and saddle": 0.08}, "structures": {"about": "The cells are the host's r²SCAN ones. The atoms are those within 4.5 Å of the guest, in Å from it, as r²SCAN relaxed them. The saddle needn't lie beside the lowest form.", "space_group": "Fm-3m (225)", "conventional_cell_ang": [[4.204, 0.0, 0.0], [0.0, 4.204, 0.0], [0.0, 0.0, 4.204]], "supercell_ang": [[0.0, 10.511, 10.511], [10.511, 0.0, 10.511], [10.511, 10.511, 0.0]], "lowest_form": ["Co 0.00 0.00 0.00", "O -1.27 0.00 -1.27", "O 1.27 -0.01 1.27", "Mg -1.45 0.00 1.45", "Mg 1.45 -0.01 -1.45", "Mg -1.05 2.09 -1.05", "Mg -1.05 -2.09 -1.05", "Mg 1.06 2.09 1.06", "Mg 1.06 -2.10 1.06", "O 1.15 2.15 -1.14", "O -1.14 2.15 1.14", "O -1.14 -2.16 1.15", "O 1.15 -2.16 -1.14", "Mg -1.06 0.00 -3.23", "Mg -3.23 0.00 -1.06", "Mg 1.07 0.00 3.23", "Mg 3.23 0.00 1.07", "O 1.11 0.00 -3.30", "O -3.30 0.00 1.11", "O -1.10 0.00 3.30", "O 3.30 0.00 -1.10", "O -1.04 2.11 -3.18", "O -3.18 2.11 -1.04", "O 1.04 2.10 3.18", "O -1.04 -2.11 -3.18", "O -3.18 -2.11 -1.04", "O 3.18 2.10 1.04", "O 1.05 -2.11 3.18", "O 3.18 -2.11 1.04", "Mg 1.06 2.14 -3.20", "Mg -3.21 2.14 1.06", "Mg 3.21 2.14 -1.06", "Mg -1.06 2.14 3.21", "Mg -3.21 -2.15 1.06", "Mg 1.06 -2.15 -3.21", "Mg -1.06 -2.15 3.21", "Mg 3.21 -2.15 -1.06", "O -1.05 4.18 -1.05", "O 1.05 4.18 1.05", "O -1.05 -4.19 -1.05", "O 1.05 -4.19 1.05", "Mg 1.07 4.20 -1.06", "Mg -1.06 4.20 1.07", "Mg -1.06 -4.21 1.07", "Mg 1.07 -4.21 -1.06"], "highest_saddle": ["Co 0.00 0.00 0.00", "O -1.44 -0.73 -0.73", "O 1.10 -0.55 1.63", "O 1.10 1.63 -0.55", "Mg 1.48 -1.01 -1.01", "Mg -1.28 -0.64 1.70", "Mg -1.28 1.70 -0.64", "Mg 1.03 1.56 1.56", "O -1.19 1.59 1.59", "Mg -1.11 -2.69 -0.60", "Mg -1.11 -0.60 -2.69", "O 1.09 -2.84 -0.65", "O 1.09 -0.65 -2.84", "Mg 1.00 -2.65 1.49", "Mg 1.00 1.49 -2.65", "O -1.11 -2.70 1.53", "O -1.11 1.53 -2.70", "O 3.27 -0.63 -0.63", "Mg -3.33 -0.60 -0.60", "Mg 3.13 -0.58 1.51", "Mg 3.13 1.51 -0.58", "O -3.27 -0.59 1.55", "O -3.27 1.55 -0.59", "O 3.14 1.52 1.52", "Mg 1.01 -0.58 3.64", "Mg 1.01 3.64 -0.58", "O -1.13 -0.59 3.66", "O -1.13 3.66 -0.59", "Mg -3.24 1.53 1.53", "O -1.09 -2.72 -2.72", "O 1.00 1.53 3.64", "O 1.00 3.64 1.53", "Mg 1.00 -2.80 -2.80", "Mg -1.12 1.54 3.64", "Mg -1.12 3.64 1.54", "O -3.26 -2.74 -0.59", "O -3.26 -0.59 -2.74", "Mg 3.23 -2.82 -0.58", "Mg 3.23 -0.58 -2.82", "O 3.12 -2.70 1.49", "O 3.12 1.49 -2.70", "Mg -3.23 -2.72 1.50", "Mg -3.23 1.50 -2.72"]}, "warnings_in_any_run_including_those_set_aside": {"cutoff_below_recommended": "The cutoff of 420 eV is below the recommended 500 eV.", "changed_orbitals": "An atom's p, d or f electrons moved to other orbitals or atoms between two SCF runs.", "changed_spin": "The magnetic moment of an atom or the cell changed by 0.3 Bohr magnetons between two SCF runs.", "neb_electronic_states": "The barrier may be based on energies from two different electronic states."}, "run_times": ["a first look at one charge, with several r²SCAN relaxations side by side, in our DFT code (129 atoms): 476 s on 16 vCPUs (AMD EPYC).", "a stretch of the search, which is many r²SCAN relaxations and elastic bands, in our DFT code, 5 runs (129 to 251 atoms): 858 to 7,468 s each on 16 vCPUs (AMD EPYC).", "r²SCAN single point, in our DFT code, 2 runs (129 atoms): 36 to 39 s each on 16 vCPUs (AMD EPYC).", "r²SCAN single point, at the higher cutoff and on the finer mesh, in our DFT code, 3 runs (251 atoms): 153 to 180 s each on 16 vCPUs (AMD EPYC).", "relaxations in r²SCAN and then in HSE06, in our DFT code, 2 runs (129 atoms): 382 to 632 s each on 16 vCPUs (AMD EPYC).", "elastic bands in r²SCAN and then in HSE06, with their ends' relaxations, in our DFT code (129 atoms): 2,545 s on 16 vCPUs (AMD EPYC).", "HSE06 single point, in our DFT code (129 atoms): 186 s on 16 vCPUs (AMD EPYC)."]}